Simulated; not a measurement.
{"step": "Ta(HN(CH3)2)(NH2)* → Ta(NH2)* + HN(CH3)2*", "face": "ε-TaN(10-11)", "about": "Part of a network of reactions for the thermal atomic layer deposition of TaN on itself. The slab was cut from the crystal at rev-vdW-DF2's lattice (a = 5.210, c = 2.913 Å), and is 9.2 Å thick, with its lowest 58% of atoms held and N outermost. In rev-vdW-DF2 it had the lowest surface energy of 12 endings with the film's own formula, of 4 low-index faces that aren't polar, each in its smallest cell. In rev-vdW-DF2's tests of this slab with Cl, CO and an adatom, a finer k-mesh than the energies' moved an energy of adsorption by up to 0.02 eV (0.7%), a wider cell (where the site was the same) by 0.006 eV (0.3%), and more held layers by 0.03 eV (1.1%), where the percentages are of those energies' mean size. Vibrations are taken on a rigid slab, so by the reduced mass the stretch of a bond to one of its N, other than H's, can be a quarter or more too low. The film is taken to be this form of the crystal, though it may grow in another, or be amorphous.", "method": "Plane-wave PAW DFT in our DFT code. rev-vdW-DF2 made the structures and vibrations, from starts that learned potentials proposed, and r²SCAN+rVV10, optB88-vdW and RPBE are single points on those structures. optB88-vdW is close kin to rev-vdW-DF2, so their agreement shows little, and RPBE has no dispersion, so it binds large fragments too weakly. A star marks what is adsorbed. Each fragment is alone in its cell on a clean face, where a film that grows is crowded and rough. Energies are electronic, with no zero-point energy unless they say so. The slab is Ta48N48, with its lowest 56 atoms held, in a cell of 1.12 nm² by 27.5 Å, with a dipole correction. Its k-mesh is 2×2 shifted for structures and 3×3 shifted for energies, which are extrapolated from a Gaussian smearing of 0.2 eV. Each energy had a search for lower electronic states. rev-vdW-DF2's also tested for a magnet, and the other methods have spin only where it found one. Wavenumbers are with the slab held still, so by the reduced mass the stretch of a bond to one of its atoms is too low, by up to about half where that atom is much the lighter. Reactants and products are each at their lowest found, and apart, from runs that aren't among those timed here. Atoms count as bonded within 1.22 times the sum of their covalent radii plus 0.1 Å, and hollows of different stacking aren't told apart.", "search": "The learned potential PET-MAD began 18 scans and 40 guesses with the bonds half made, and refined the lowest, which it also tried at 24 other places. Another learned potential climbed from 32 copies of the lowest tops. DFT tried 3 of the lowest paths, and a lower one may exist. Moves between sites and conformers are taken to be faster than the step. One calculator jumped between all these structures, which is the likely cause of any warning on its trajectory's energy.", "known_errors": ["Against 15 barriers of small molecules on Ru, Rh, Ir and NiAl, derived from measurements (three are those of functionals that match molecular beams, one of them RPBE), the mean absolute error was 0.41 eV (46% of the mean size) in rev-vdW-DF2, 0.50 (55%) in r²SCAN+rVV10, 0.35 (39%) in optB88-vdW and 0.16 (18%) in RPBE. On average rev-vdW-DF2 put the 7 from the gas 0.56 eV (77%) too low, the 5 splittings on the surface 0.29 eV (31%) too low and the 3 recombinations 0.28 eV (22%) too high. In rev-vdW-DF2, 29 differences between them of over 0.2 eV (0.87 on average) were 58% off, and 86% had the right sign. So rev-vdW-DF2 missed our pass mark (0.2 eV and 25%, with differences under 50% off and 85% right in sign). RPBE met it. Trends between faces are barely tested. No measured case had a halogen, a precursor or a large ligand, or was on Mo or a silicide.", "In all 26 whole reactions that were checked against tabulated enthalpies (of metal halides, carbonyls and RuO₄), all four methods put the way from the gaseous precursor to the film too far uphill, by a mean 1.6 to 1.9 eV a molecule (47% to 57% of the mean size). Their spread doesn't show this error, and how it's shared among the steps is unknown.", "A random 162 steps were searched again on PET-MAD alone, about three times as hard and from another seed. In rev-vdW-DF2 its top was over 0.1 eV lower (about 14% of a typical barrier) in 24, and that much higher in 11. Only 10 of the lower ones were converged saddles that lead to the products, and those were at most 0.5 eV lower.", "As a test of the program alone, VASP made r²SCAN+rVV10 single points on the same structures for 1099 steps of smaller fragments without spin. Its barriers differed from our DFT code's by a mean 0.004 eV (0.6% of their mean size), and by at most 0.03."], "outcome": "The top is a saddle that was converged on DFT's forces, with a negative curvature along its mode. DFT relaxations from its two sides gave the structures before and after it. Those could stop at 0.05 eV/Å, so either may be a shelf and no true minimum.", "top_above_the_reactants_eV": {"rev-vdW-DF2": 1.11, "r²SCAN+rVV10": 1.21, "optB88-vdW": 1.1, "RPBE": 1.21, "range": "0.11 eV, 10% of their mean size (0.11 eV without RPBE)"}, "reaction_energy_eV": {"rev-vdW-DF2": -0.23, "r²SCAN+rVV10": -0.23, "optB88-vdW": -0.26, "RPBE": -0.04, "range": "0.22 eV, 116% of their mean size (0.03 eV without RPBE)", "signs": "agree"}, "rates": {"about": "By transition-state theory, at kT/h over the highest in free energy of the top and the two sides, with no tunnelling, diffusion or count of equivalent paths. Where two fragments meet, a constant is per site, and is to be multiplied by both coverages. The adsorbate's atoms vibrate harmonically on a rigid slab, with imaginary modes and those under 50 cm⁻¹ raised to that, which understates the entropy of what is loosely bound.", "°C": [200, 300, 400], "forward": {"rev-vdW-DF2_zero_point_change_to_the_top_eV": -0.07, "rev-vdW-DF2_prefactor_over_the_top_at_300_°C_per_s": "4.2e+12", "log10_rate_constant_per_s": {"rev-vdW-DF2": [1.5, 3.4, 4.8], "r²SCAN+rVV10": [0.4, 2.6, 4.1], "optB88-vdW": [1.6, 3.6, 4.9], "RPBE": [0.4, 2.5, 4.1], "range": [1.2, 1.1, 0.8], "range_without_RPBE": [1.2, 1.0, 0.8]}}, "backward": {"rev-vdW-DF2_zero_point_change_to_the_top_eV": -0.08, "rev-vdW-DF2_prefactor_over_the_top_at_300_°C_per_s": "9.5e+12", "log10_rate_constant_per_s": {"rev-vdW-DF2": [-0.5, 1.9, 3.6], "r²SCAN+rVV10": [-1.5, 1.0, 2.9], "optB88-vdW": [-0.6, 1.8, 3.5], "RPBE": [0.5, 2.7, 4.3], "range": [2.0, 1.7, 1.4], "range_without_RPBE": [1.0, 0.9, 0.7]}}}, "in_rev-vdW-DF2": {"apart": {"Ta(HN(CH3)2)(NH2)*": "Ta to 2 N and 4 Ta; N to 1 Ta", "Ta(NH2)*": "Ta to 2 N and 4 Ta; N to 1 Ta", "HN(CH3)2*": "N to 1 Ta"}, "along_the_path": {"before": {"eV_against_the_top_on_the_structures_mesh": -0.95, "parting_Ta1–N6_Å": 2.31, "bonded": "Ta to 2 N and 4 Ta; N to 1 Ta"}, "top": {"eV_against_the_top_on_the_structures_mesh": 0.0, "parting_Ta1–N6_Å": 3.39, "bonded": "Ta to 2 N and 4 Ta; N to 1 Ta"}, "after": {"eV_against_the_top_on_the_structures_mesh": -0.07, "parting_Ta1–N6_Å": 4.24, "bonded": "Ta to 2 N and 4 Ta; H to 1 Ta; N to 1 Ta"}}, "at_the_top": {"bonds_to_the_slab_Å": {"Ta1–N(s)": [1.98, 2.02], "Ta1–Ta(s)": [2.83, 2.87, 2.98, 3.46], "N12–Ta(s)": [2.31]}, "own_bonds_Å": {"C2–N6": 1.45, "N6–C8": 1.47, "Ta1–N12": 2.1}, "bader_charge_e": 0.72, "bader_charges_e": {"Ta1": 1.36, "C2": 0.33, "N6": -1.0, "C8": 0.33, "N12": -1.32}, "work_function_eV": {"clean": 4.28, "with_it": 3.4}, "d_band_centre_of_the_bonded_atoms_when_clean_eV": 0.95, "largest_move_of_a_slab_atom_Å": 0.17, "wavenumbers_cm-1": "56i 56 77 79 103 124 145 148 165 181 243 270 326 402 491 540 626 672 816 935 999 1040 1123 1142 1222 1363 1396 1410 1429 1431 1451 1466 1483 2578 2879 2965 2969 3004 3016 3178 3319 3432", "structure_Å": "Ta1 0.00 0.00 0.96; C2 1.07 -3.90 2.36; H3 1.83 -4.61 1.90; H4 0.83 -4.34 3.34; H5 0.17 -3.92 1.74; N6 1.59 -2.55 2.53; H7 1.90 -2.22 1.60; C8 2.73 -2.52 3.44; H9 3.13 -1.49 3.52; H10 3.56 -3.17 3.10; H11 2.41 -2.83 4.44; N12 1.87 0.61 1.72; H13 2.45 0.05 2.35; H14 2.16 1.59 1.81; Ta(s) -1.73 0.32 -1.26; Ta(s) 0.23 2.94 -0.86; Ta(s) 0.29 -2.33 -0.88; N(s) 0.37 0.89 -0.82; Ta(s) 2.48 0.23 -0.48; N(s) -1.27 -1.29 0.17"}}, "run_times": ["a search for a fragment's poses with the learned potential PET-MAD (110 atoms): 1,408 s on 16 vCPUs (Intel Xeon).", "a search for a step's saddles with the learned potential PET-MAD (110 atoms): 1,900 s on 16 vCPUs (AMD EPYC).", "rev-vdW-DF2 search for a saddle and its ends in our DFT code, with the learned potential PET-MAD choosing the steps, 2 runs (110 atoms): 1,110 to 8,000 s each on 16 vCPUs (AMD EPYC, Intel Xeon).", "rev-vdW-DF2 relaxation of a slab in our DFT code (96 atoms): 72 s on 16 vCPUs (AMD EPYC).", "rev-vdW-DF2 single point on a slab in our DFT code, with a search for lower electronic states, 3 runs (96 to 110 atoms): 88 to 699 s each on 16 vCPUs (AMD EPYC, Intel Xeon).", "r²SCAN+rVV10 single point on a slab in our DFT code, with a search for lower electronic states, 2 runs (96 to 110 atoms): 280 to 667 s each on 16 vCPUs (AMD EPYC, Intel Xeon).", "optB88-vdW single point on a slab in our DFT code, with a search for lower electronic states, 2 runs (96 to 110 atoms): 127 to 247 s each on 16 vCPUs (Intel Xeon).", "RPBE single point on a slab in our DFT code, with a search for lower electronic states, 2 runs (96 to 110 atoms): 103 to 140 s each on 16 vCPUs (Intel Xeon).", "searches for saddles and their ends with a learned potential, and not DFT (110 atoms): 47 s on one shared H100.", "rev-vdW-DF2 force constants of an adsorbate by finite differences in our DFT code, 3 runs (110 atoms): 808 to 2,296 s each on 16 vCPUs (AMD EPYC, Intel Xeon)."]}